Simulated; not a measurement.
{"formula": "Bi2ZnZrO6", "space_group": "R3", "property": "point defect", "of": {"defect": "Sn on Bi's site", "site": ["Bi", "3a", 0, 0, 0.4999]}, "method": {"name": "r²SCAN supercell at one k-point, searched from several starting structures in PBEsol, relaxed in VASP, given its energies by single points in our DFT code, corrected for its size, and set against HSE06's band edges", "program": "VASP 6.6.1 for the supercells' structures, with our DFT code for their energies, our DFT code for the band edges and the permittivity, and pydefect 0.10.1 for the correction", "known_error": "Twenty donors' levels were 0.15 eV from measured ones on average, but the seven deeper than 0.1 eV were 0.4 off and the worst 1.4; formation energies were 0.5 eV off for Schottky and Frenkel pairs, nearly all in halides, and a like calculation of neutral oxygen vacancies was 0.8 eV off. All those tests but the oxygen vacancies' had VASP's energies for the supercells, and not our DFT code's. The cells weren't relaxed again in our DFT code, which would usually change the energies only slightly."}, "notes": ["Only the nearest neighbours are listed, so longer bonds may be left out. In such a compound of Bi, HSE06's gap may be too wide as well as too narrow, and the levels' depths err with it. The edges' error also passes into the formation energies of charged states, and of those with a shallow or localised carrier.", "The remaining notes are on the crystal's structure and ground state.", "With spin–orbit coupling a gap in r²SCAN is usually too narrow, so it needn't be nearer the real one than the gap without."], "caution": "Some of these results are doubtful; see the notes after them.", "structure": {"cell": {"a": 5.761, "c": 14.417}, "sites": [["Bi", "3a", 0, 0, 0], ["Bi", "3a", 0, 0, 0.4999], ["Zn", "3a", 0, 0, 0.2215], ["Zr", "3a", 0, 0, 0.7154], ["O", "9b", 0.0991, 0.3549, 0.7763], ["O", "9b", 0.0974, 0.7345, 0.2766]], "relaxed_in": "r²SCAN", "starting_structure": "a calculated one from the Alexandria database"}, "values": {"host_band_gap_eV": 4.26, "stable_charges": [1, -1], "transition_levels": [{"charges": "+1/-1", "above_valence_band_eV": 2.54, "below_conduction_band_eV": 1.72}], "formation_energy_with_fermi_level_at_valence_band_top_eV": {"+1": -1.05, "0": 2.07, "-1": 4.04}, "formation_energy_with_fermi_level_in_mid_gap_eV": 1.08, "growth_for_these_energies": {"favours_the_defect": "most", "chemical_potentials_from_elements_at_0_K_eV": {"Sn": -1.5, "Bi": 0.0}, "in_equilibrium_with": ["the phases into which the crystal would decompose, in its place", "elemental Bi", "solid Bi₂O₃ from the Materials Project", "solid Bi₂Sn₂O₇ from OQMD"]}}, "ground_state": {"method": "r²SCAN", "program": "our DFT code", "energy_above_hull_meV_per_atom": 74, "magnetic_order": "none"}, "notes_on_the_results": {"notes": ["Charges from +1 to −1 were calculated, in a supercell of 60 atoms whose images lie 10.0 Å apart. There, at one mean-value k-point, away from Γ, VASP relaxed ten defect structures with PBEsol, and then, with r²SCAN, the best at each charge that the defect held. A relaxation stops, often at its first step in the second functional, once it is predicted to gain under 4 meV more in the first or 8 meV in the second, and that gain is counted. One that runs out of steps may have up to 50 meV left. The size correction (after Kumagai and Oba) uses a static permittivity of 26 to 39 by axis. Of two sites it is on the one that is lowest at a charge of −1, by 0.02 eV in PBEsol. Its other charges were started only there, and on another site its levels may differ.", "Aligned by the mean electrostatic potential, HSE06's valence-band top lies 0.63 eV below r²SCAN's, and its conduction-band bottom 0.19 eV above r²SCAN's, whose gap is 3.45 eV with the supercell's settings. These values leave out spin–orbit coupling, which narrows the ground state's gap by 0.44 eV. Unless it is said below, a deep level stays put while those edges move, so its depth changes by that edge's shift.", "The formation energies and levels are from single points in our DFT code with r²SCAN, at the same k-point, on the structures that VASP relaxed: the perfect cell's and the defect's at charges of +1, 0 and −1. The elements' energies are our DFT code's too, as the chemical potentials are. The structures, the spins and the orbitals that decide which states count are VASP's. So are r²SCAN's own gap and band edges above.", "The level (+1/−1) takes more than one electron at once (negative U), and there the charge 0 lies 0.58 eV higher.", "At a charge of −1, it has 6 O at 2.27 to 2.70 Å, where Bi had 6 O at 2.25 to 2.57 Å. At a charge of +1, it has 6 O at 2.10 to 2.16 Å, where Bi had 6 O at 2.25 to 2.57 Å.", "These energies put the crystal 74 meV per atom above its competing phases of other formulas, so it is taken as level with them, which narrows the chemical potentials' range or fixes them.", "O₂ is taken as no richer than at 1000 K and 1 bar, and all else is at 0 K. With the Fermi level less than 1.05 eV above the valence-band top, or less than 0.22 eV below the conduction-band bottom, its energy is below zero, so it would form until it had pushed the Fermi level back. No growth is in equilibrium with so unstable a crystal. Its own atoms' chemical potentials are on average 0.07 eV higher than those that are used, and one element's may be many times that, which would shift the formation energies, but not the levels.", "The remaining notes are on the crystal's structure and ground state.", "Without spin–orbit coupling, a wide gap in r²SCAN of an oxide of Bi is typically within about 10% of the measured edge of absorption."]}, "run_times": {"this_property": ["Our DFT code, r²SCAN single point (10 atoms, 4×4×4 k-mesh): 6 s on 4 vCPUs (AMD EPYC).", "Our DFT code, HSE06 single point with band energies (10 atoms, 50 k-points, bands at 2 k-points): 28 s on 16 vCPUs (Intel Xeon).", "Our DFT code, r²SCAN single point with band energies (10 atoms, 5×5×5 k-mesh, bands at 4 k-points): 9 s on 4 vCPUs (AMD EPYC).", "Our DFT code, r²SCAN DFPT Γ-point phonons, permittivity and Born charges with their ground state (10 atoms, 4×4×4 k-mesh, further k-points of its own for the field's response): 21 s on 16 vCPUs (AMD EPYC).", "pydefect, finite-size charge corrections, 9 runs: 2 to 3 s each on 4 vCPUs, summing to 20 s.", "Our DFT code, r²SCAN single point, 4 runs (60 atoms, 1 k-point): from 12 s (charged cell) to 27 s on 4 vCPUs (Intel Xeon), summing to 73 s.", "Its runs, timed or not, include those on the perfect crystal, and any on an element, but not those behind its hull of competing phases."]}}